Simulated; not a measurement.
{"formula": "Ba2PdAg2", "space_group": "C2/m", "property": "electric field gradients and quadrupole couplings", "method": {"name": "r²SCAN", "program": "our DFT code", "known_error": "In our tests on 74 crystals, 83 quadrupole couplings of various elements lay typically 10% from the measured ones, and within 25% four times in five, though small ones can be far off."}, "notes": ["The gradients are for atoms at rest. Vzz is the tensor's principal value of largest size. A coupling is the size of eQVzz/h, for the isotope's tabulated quadrupole moment Q (Stone, IAEA, INDC(NDS)-0833, 2021). A site's number counts its element's sites in the structure's order.", "The gradient at Pd is what is left of large parts that cancel. In our repeats of gradients over 0.3 × 10²¹ V/m² that passed our other checks, our DFT code's and VASP's sizes differed by over a quarter at 3 of 36 sites of Pd and 12 of 55 of Pt."], "caution": "Some of these results are doubtful; see the notes after them.", "values": {"sites": {"Ba1": {"Vzz_1e21_V_per_m2": 3.04, "asymmetry": 0.37, "Vzz_axis": "along a (towards a neighbouring Ag)", "isotope": "137Ba", "quadrupole_coupling_size_MHz": 17.4, "highest_NQR_line_MHz": 8.88}, "Ba2": {"Vzz_1e21_V_per_m2": -4.9, "asymmetry": 0.65, "Vzz_axis": "at 43° to its shortest bond (to Pd)", "isotope": "137Ba", "quadrupole_coupling_size_MHz": 27.9, "highest_NQR_line_MHz": 14.9}, "Pd": {"Vzz_1e21_V_per_m2": 7.62, "asymmetry": 0.5, "isotope": "105Pd", "quadrupole_coupling_size_MHz": 122, "highest_NQR_line_MHz": 34.9}, "Ag1": {"Vzz_1e21_V_per_m2": 12.2, "asymmetry": 0.0}, "Ag2": {"Vzz_1e21_V_per_m2": -8.03, "asymmetry": 0.76}}}, "structure": {"cell": {"a": 12.084, "b": 4.606, "c": 12.596, "beta": 117.39}, "sites": [["Ba", "4i", 0.0867, 0, 0.3835], ["Ba", "4i", 0.301, 0, 0.8643], ["Pd", "4i", 0.4264, 0, 0.1885], ["Ag", "4i", 0.0407, 0, 0.9141], ["Ag", "4i", 0.3812, 0, 0.3856]], "relaxed_in": "r²SCAN", "starting_structure": "a calculated one from the Alexandria database"}, "ground_state": {"method": "r²SCAN", "program": "our DFT code", "energy_above_hull_meV_per_atom": 32, "magnetic_order": "none"}, "notes_on_the_results": {"notes": ["At Pd, Ag1 and Ag2, a coarser mesh of k-points may change the gradient by up to a quarter, or by 0.04 × 10²¹ V/m² where it is small."]}, "run_times": {"this_property": ["Our DFT code, r²SCAN single point with electric field gradients, 2 runs (10 atoms): 28 s (588 k-points) and 64 s (1,512 k-points) on 16 vCPUs (AMD EPYC)."]}}